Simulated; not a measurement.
{"formula": "CaLaY2", "space_group": "P4mm", "property": "altermagnetism and spin splitting", "method": {"name": "r²SCAN", "program": "dft", "known_error": "Its classing of a given order agreed with a second analysis for all 137 antiferromagnets in our tests, so it is as sure as the calculated order and structure."}, "notes": ["The remaining notes are on the crystal's structure and ground state.", "r²SCAN can give a metal moments that are too large, or that the real one lacks, and can choose the wrong order."], "caution": "The crystal's structure or ground state is in some doubt; see the notes after the results.", "values": {"is_altermagnet": false}, "structure": {"cell": {"a": 3.751, "c": 10.506}, "sites": [["Ca", "1a", 0, 0, 0], ["La", "1b", 0.5, 0.5, 0.2726], ["Y", "1a", 0, 0, 0.5105], ["Y", "1b", 0.5, 0.5, 0.7328]], "relaxed_in": "r²SCAN", "starting_structure": "a calculated one from the Alexandria database"}, "ground_state": {"method": "r²SCAN", "program": "dft", "energy_above_hull_meV_per_atom": 58, "magnetic_order": "antiferromagnetic"}, "notes_on_the_results": {"notes": ["In the calculated order, spins are parallel out to 8.39 Å, and opposed in all of the Y2–Y2 pairs at 10.51 Å and in none at 10.61 Å. An element's sites are numbered as they come in the structure. The real crystal's pattern can be another.", "It isn't an altermagnet, since a translation takes one spin's atoms to the other's, which makes the two spins' bands the same at every k-point. None of the orders that were searched is one.", "The remaining notes are on the crystal's structure and ground state.", "Against the structure on which the magnetic orders were first compared, the lowest one's relaxation strains the crystal by up to 2.4% and shifts atoms by up to 0.07 Å."]}}